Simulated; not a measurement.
{"formula": "Cu2WO4", "space_group": "P-1", "property": "point defect", "of": {"defect": "Fe on Cu's site", "site": ["Cu", "2i", 0.2193, 0.7041, 0.4013]}, "method": {"name": "r²SCAN supercell at one k-point, searched from several starting structures in PBEsol, relaxed in VASP, given its energies by single points in our DFT code, corrected for its size, and set against HSE06's band edges", "program": "VASP 6.6.1 for the supercells' structures, with our DFT code for their energies, our DFT code for the band edges and the permittivity, and pydefect 0.10.1 for the correction", "known_error": "Twenty-nine levels of Ti to Cu, nearly all in tetrahedral semiconductors, were 0.2 eV from measured ones on average, but both in gaps of over 3.5 eV were 0.8 too high; formation energies were 0.5 eV off for Schottky and Frenkel pairs, nearly all in halides, and a like calculation of neutral oxygen vacancies was 0.8 eV off. All those tests but the oxygen vacancies' had VASP's energies for the supercells, and not our DFT code's. The cells weren't relaxed again in our DFT code, which would usually change the energies only slightly. A capture's relaxation and emission peak are more sensitive to that."}, "notes": ["Where Fe has a partly filled d or f shell, its levels are less sure, since r²SCAN misplaces such a shell.", "The remaining notes are on the crystal's structure and ground state.", "r²SCAN binds monovalent Cu in oxides too weakly against divalent Cu and the metal, by about 0.1 eV for each Cu atom in our test against measurement. So it makes Cu₂O unstable against CuO and Cu, though the real one is stable.", "r²SCAN puts Cu's and Ag's filled d levels too high, so such a compound's gap is typically 0.8 to 1.5 eV too narrow, and can close."], "caution": "Some of these results are doubtful; see the notes after them.", "values": {"host_band_gap_eV": 2.34, "stable_charges": [1, 0, -1], "transition_levels": [{"charges": "+1/0", "above_valence_band_eV": 1.58, "below_conduction_band_eV": 0.76}, {"charges": "0/-1", "above_valence_band_eV": 2.27, "below_conduction_band_eV": 0.06}], "formation_energy_with_fermi_level_at_valence_band_top_eV": {"+2": 0.76, "+1": 0.49, "0": 2.07, "-1": 4.35}, "formation_energy_with_fermi_level_in_mid_gap_eV": 1.66, "growth_for_these_energies": {"favours_the_defect": "most", "chemical_potentials_from_elements_at_0_K_eV": {"Fe": -1.91, "Cu": 0.0}, "in_equilibrium_with": ["the phases into which the crystal would decompose, in its place", "elemental Cu", "solid WO₃ from the Materials Project", "solid Fe₂O₃ from the Materials Project"]}, "unpaired_electrons": {"+1": 4, "0": 3, "-1": 2}, "capture_of_a_carrier": {"charge_before": 0, "captures": "hole", "zero_phonon_line_eV": 1.58, "relaxation_energy_eV": 0.25, "mean_phonon_energy_meV": 70, "huang_rhys_factor": null, "classical_barrier_to_nonradiative_capture_eV": null, "emission_peak_if_radiative_eV": 1.34, "emission_width_at_300_K_eV": 0.33}}, "structure": {"cell": {"a": 5.861, "b": 7.89, "c": 8.142, "alpha": 110.19, "beta": 95.1, "gamma": 93}, "sites": [["Cu", "1a", 0, 0, 0], ["Cu", "1b", 0, 0, 0.5], ["Cu", "2i", 0.1283, 0.3617, 0.0481], ["Cu", "2i", 0.143, 0.2423, 0.3368], ["Cu", "2i", 0.2193, 0.7041, 0.4013], ["W", "2i", 0.3475, 0.638, 0.7747], ["W", "2i", 0.4913, 0.072, 0.8201], ["O", "2i", 0.1341, 0.6645, 0.6025], ["O", "2i", 0.1389, 0.5415, 0.8754], ["O", "2i", 0.2493, 0.0652, 0.6696], ["O", "2i", 0.2801, 0.8215, 0.2472], ["O", "2i", 0.2921, 0.9226, 0.9488], ["O", "2i", 0.4196, 0.2871, 0.0086], ["O", "2i", 0.4342, 0.1735, 0.2867], ["O", "2i", 0.489, 0.4536, 0.658]], "relaxed_in": "r²SCAN", "starting_structure": "a calculated one from the Materials Project"}, "ground_state": {"method": "r²SCAN", "program": "our DFT code", "energy_above_hull_meV_per_atom": 54, "magnetic_order": "none"}, "notes_on_the_results": {"notes": ["Charges from +3 to −1 were calculated, in a supercell of 84 atoms whose images lie 10.1 Å apart. There, at one mean-value k-point, away from Γ, VASP relaxed 27 defect structures with PBEsol, and then, with r²SCAN, the best at each charge that the defect held. A relaxation stops, often at its first step in the second functional, once it is predicted to gain under 4 meV more in the first or 8 meV in the second, and that gain is counted. One that runs out of steps may have up to 50 meV left. The size correction (after Kumagai and Oba) uses a static permittivity of 10.8 to 12.5 by axis. Of three sites it is on the one that is lowest at a charge of +1, by 0.35 and 1.10 eV in PBEsol. Its other charges were started only there, and on another site its levels may differ. Of the five sites that Cu has, only three were calculated.", "Aligned by the mean electrostatic potential, HSE06's valence-band top lies 0.76 eV below r²SCAN's, and its conduction-band bottom 0.28 eV above r²SCAN's, whose gap is 1.29 eV with the supercell's settings. These values leave out spin–orbit coupling, which narrows the ground state's gap by 0.05 eV. Unless it is said below, a deep level stays put while those edges move, so its depth changes by that edge's shift.", "The formation energies and levels are from single points in our DFT code with r²SCAN, at the same k-point, on the structures that VASP relaxed: the perfect cell's and the defect's at charges of +2, +1, 0 and −1. The elements' energies are our DFT code's too, as the chemical potentials are. The structures, the spins, the orbitals that decide which states count and the relaxation that follows a capture are VASP's. So are r²SCAN's own gap and band edges above. Any other structure's energy is VASP's, plus the two codes' difference at the nearest of those charges.", "At a charge of +1, with four unpaired electrons and 91% of the atoms' spin on one Fe, it has 4 O at 1.92 to 2.08 Å, where Cu had 3 O at 1.85 to 2.16 Å, and lies 0.6 Å off the site. At a charge of 0, with three unpaired electrons and 76% of the atoms' spin on one Fe, it has 4 O at 1.94 to 2.02 Å, where Cu had 3 O at 1.85 to 2.16 Å, and lies 0.6 Å off the site. At a charge of −1, with two unpaired electrons and 67% of the atoms' spin on one Fe, it has 3 O at 1.89 to 1.94 Å, where Cu had 3 O at 1.85 to 2.16 Å, and lies 0.3 Å off the site.", "These energies put the crystal 54 meV per atom above its competing phases of other formulas, so it is taken as level with them, which narrows the chemical potentials' range or fixes them.", "At a charge of 0 the defect can capture a hole from the valence-band top, which frees 1.58 eV. The atoms then move, by 1.6 amu^½ Å in mass-weighted distance, and give 0.25 eV to phonons, so the emission peaks at 1.34 eV. Of that relaxation, 0.09 eV is the correction for the cell's size, mostly for the ions' polarisation beyond it. The motion and its forces are only those within the cell. By the forces that set off that motion, the phonons' mean energy is 70 meV. That makes the band 0.31 eV wide at half its height in the cold, and 0.33 eV at 300 K. The classical barrier to capture and the Huang–Rhys factor are too sensitive to the small forces that were left on the initial structure to be given. Any error in HSE06's gap passes into these energies. Stiff modes rule the phonons' mean energy, so a Huang–Rhys factor made from it would be a lower bound. This isn't the light of a transition within Fe's own d or f shells, which wasn't calculated. In our tests in GaN, this method's emission peaks were 0.15 to 0.9 eV too low.", "O₂ is taken as no richer than at 1000 K and 1 bar, and all else is at 0 K. No growth is in equilibrium with so unstable a crystal. Its own atoms' chemical potentials are on average 0.05 eV higher than those that are used, and one element's may be several times that, which would shift the formation energies, but not the levels.", "At a charge of +2, where it isn't stable, the last carriers may be the band's own, which only so small a cell holds near the defect. The level (0/−1) lies inside r²SCAN's own conduction band, and would leave the gap if it moved with that edge to HSE06's. The level (0/−1) lies so near the conduction-band bottom that the charge −1 may not be stable. Only the nearest neighbours are listed, so longer bonds may be left out.", "The remaining notes are on the crystal's structure and ground state.", "Learned potentials relaxed some other structures of this formula and put them higher, and DFT didn't calculate them, so one may still be lower."]}, "run_times": {"this_property": ["Our DFT code, r²SCAN single point (28 atoms, 36 k-points): 11 s on 16 vCPUs (AMD EPYC).", "Our DFT code, r²SCAN single point, 5 runs (84 atoms, 1 k-point): from 39 s to 2.5 min (spin-polarised, charged cell) on 4 vCPUs (Intel Xeon), summing to 9.0 min.", "Our DFT code, HSE06 single point with band energies (28 atoms, 48 k-points, bands at 4 k-points): 4.4 min on 32 vCPUs (AMD EPYC).", "Our DFT code, r²SCAN single point with band energies (28 atoms, 60 k-points, bands at 4 k-points): 11 s on 16 vCPUs (AMD EPYC).", "Our DFT code, r²SCAN DFPT Γ-point phonons, permittivity and Born charges with their ground state (28 atoms, 72 k-points, further k-points of its own for the field's response): 3.0 min on 16 vCPUs (AMD EPYC).", "pydefect, finite-size charge corrections, 29 runs: 2 to 3 s each on 4 vCPUs, summing to 69 s.", "Its runs, timed or not, include those on the perfect crystal, and any on an element, but not those behind its hull of competing phases."]}}